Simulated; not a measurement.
{"formula": "AlSn4Sb5", "space_group": "R3m", "property": "relaxed structure and formation energy", "method": {"name": "r²SCAN+rVV10", "program": "dft", "known_error": "On layered crystals in our tests, it missed measured formation enthalpies by 0.08 eV per atom and volumes by 1.9% on average. Its competing phases and elements may have used any of our builds. Put on one zero, their energies agreed within 0.13 meV per atom in nine of ten, but about one magnetic run in fifty ended in another state."}, "notes": ["A learned potential took the relaxation's first steps, and DFT finished it. No distortion of lower symmetry was looked for, except any that an order of spins or orbitals brings, so the crystal may be unstable against one.", "The values with spin–orbit coupling rest on a further run, with no atom moved. All the others leave it out.", "The hull is built from a list of measured and predicted phases of these elements, in the same method. Most of those were relaxed by a learned potential and then loosely by DFT, which in a few left the potential's cell as it was.", "A label such as Sn1 counts that element's sites, in the structure's order.", "The formation energy is relative to fcc Al, grey Sn and rhombohedral Sb.", "Our list of phases has no other structure of this formula, so none was compared.", "With spin–orbit coupling a gap in r²SCAN+rVV10 is usually too narrow, so it needn't be nearer the real one than the gap without."], "caution": "Some of these results are doubtful; see the notes after them.", "values": {"formation_energy_eV_per_atom": 0.068, "energy_above_hull_meV_per_atom": 127, "cohesive_energy_eV_per_atom": 3.09, "band_gap_eV": 0.22, "gap_is_direct": false, "least_direct_gap_eV": 0.55, "density_g_per_cm3": 4.89, "volume_Å3_per_atom": 37.72, "magnetic_order": "none", "formation_energy_with_spin_orbit_eV_per_atom": 0.07, "band_gap_with_spin_orbit_eV": 0.11, "least_direct_gap_with_spin_orbit_eV": 0.43, "dimensions_of_bonding": 2, "is_polar": true, "nearest_neighbours_Å": {"Al–Sb": 2.62, "Sn–Sb": 2.81}, "neighbours": {"Al": "4 Sb (1 at 2.62 and 3 at 2.67 Å) [tetrahedron]", "Sn1 and Sn2": "4 Sb at 2.81 to 2.84 Å [tetrahedron, angles 100 to 118°]", "Sn3 and Sn4": "3 Sb at 2.88 to 2.89 Å [trigonal pyramid]", "Sb1": "4 Sn (1 at 2.81 and 3 at 2.88 Å) [tetrahedron, angles 98 to 119°]", "Sb2": "3 Al at 2.67 Å and 1 Sn at 2.82 Å", "Sb3 and Sb4": "3 Sn at 2.84 Å [trigonal pyramid]", "Sb5": "1 Al at 2.62 Å and 3 Sn at 2.89 Å"}, "lowest_mixture_of_other_formulas": [{"formula": "SnSb", "space_group": "C2/m", "share_of_atoms": 0.8, "formation_energy_eV_per_atom": -0.014, "structure_is_by_analogy": true}, {"formula": "AlSb", "space_group": "F-43m", "share_of_atoms": 0.2, "formation_energy_eV_per_atom": -0.238, "structure_is_from": "the Materials Project"}], "energy_above_that_mixture_meV_per_atom": 127}, "structure": {"cell": {"a": 4.357, "c": 68.837}, "sites": [["Al", "3a", 0, 0, 0], ["Sn", "3a", 0, 0, 0.1952], ["Sn", "3a", 0, 0, 0.3873], ["Sn", "3a", 0, 0, 0.6079], ["Sn", "3a", 0, 0, 0.8005], ["Sb", "3a", 0, 0, 0.1543], ["Sb", "3a", 0, 0, 0.3463], ["Sb", "3a", 0, 0, 0.5477], ["Sb", "3a", 0, 0, 0.7398], ["Sb", "3a", 0, 0, 0.9619]], "relaxed_in": "r²SCAN+rVV10", "before_relaxation": {"source": "a calculated one from the Alexandria database", "space_group": "R3m", "cell": {"a": 4.437, "c": 69.426}, "sites": [["Al", "3a", 0, 0, 0], ["Sn", "3a", 0, 0, 0.1957], ["Sn", "3a", 0, 0, 0.3874], ["Sn", "3a", 0, 0, 0.608], ["Sn", "3a", 0, 0, 0.8009], ["Sb", "3a", 0, 0, 0.1546], ["Sb", "3a", 0, 0, 0.3461], ["Sb", "3a", 0, 0, 0.5482], ["Sb", "3a", 0, 0, 0.7398], ["Sb", "3a", 0, 0, 0.9618]]}}, "notes_on_the_results": {"notes": ["With a gap as narrow as this crystal's, r²SCAN+rVV10 can put the wrong valley lowest, as it does in Ge.", "The strongest bonds, judged by their lengths, form layers, and the shortest contact between those is Sn–Sb at 4.15 Å.", "No moments survive from a start with parallel spins.", "The band gap is indirect, from a point near k = (0.04, 0.04, 0) to the zone-boundary point k = (0, 0.5, 1). The least direct gap lies at Γ. Here k is in the reciprocal axes of the conventional cell.", "In r²SCAN+rVV10, a gap as narrow as this crystal's is often half the real one, or less."]}, "run_times": {"relaxation_and_ground_state": ["The learned potential PET-MAD, first guess at the structure, which DFT may not use (10 atoms): 12 s on 4 vCPUs (AMD EPYC).", "r²SCAN+rVV10 single point, 2 runs (10 atoms, 49 k-points): 14 s and 27 s (spin-polarised) on 4 vCPUs (AMD EPYC).", "r²SCAN+rVV10 relaxation, 2 runs (10 atoms): 12 s (49 k-points, 7 steps) and 14 s (169 k-points, 4 steps) on 16 vCPUs (AMD EPYC).", "r²SCAN+rVV10 single point with band energies, 2 runs (10 atoms, 64 k-points): 10 s (bands at 42 k-points) and 13 s (bands at 60 k-points) on 16 vCPUs (AMD EPYC).", "r²SCAN+rVV10+SOC single point with band energies, 2 runs (10 atoms, 49 k-points): 15 s (bands at 9 k-points) and 19 s (with a search for the band edges over many further k-points) on 16 vCPUs (AMD EPYC).", "Together these used 26 vCPU-minutes."]}}